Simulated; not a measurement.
{"title": "Selective deposition: Ru(EtCp)₂ [bis(ethylcyclopentadienyl)ruthenium] on a layer of the inhibitor Si(nBu)(OH)₃ [butyltrihydroxysilane] on amorphous Si₃N₄ with 4.3 NH₂ and 4.3 NH per nm²", "layer": {"each_molecule_binds_by": "Si(nBu)(OH)₃ + NH₂* → SiC₄H₁₁O₃* + NH₃", "molecules_in_the_full_cell": 4, "molecules_per_nm2": 3.4, "note": "The layer is taken as given here, whether or not it would form and last at a process's temperature."}, "notation": "A star marks what is bound to the surface, and an inhibitor's group is written as its formula in square brackets.", "series": [{"series": "Selective deposition: Ru(EtCp)₂ [bis(ethylcyclopentadienyl)ruthenium] on a layer of Si(nBu)(OH)₃ [butyltrihydroxysilane] on each surface", "what_changes": "the surface"}, {"series": "Selective deposition: each precursor on a layer of Si(nBu)(OH)₃ [butyltrihydroxysilane] on amorphous Si₃N₄ with 4.3 NH₂ and 4.3 NH per nm²", "what_changes": "the precursor"}, {"series": "Selective deposition: Ru(EtCp)₂ [bis(ethylcyclopentadienyl)ruthenium] on a layer of each inhibitor on amorphous Si₃N₄ with 4.3 NH₂ and 4.3 NH per nm²", "what_changes": "the inhibitor"}], "method": {"slab": "The slab was cut from a glass that learned NEP potentials quenched from the melt, and that r²SCAN+rVV10 relaxed to zero stress. Its lower part is held, and the cut bonds there are capped with H. The learned PET-MAD-S 1.6 annealed both the glass and the slab's top, and r²SCAN+rVV10 then chose among several forms. Learned potentials proposed the layer's packing. For this record DFT relaxed all but the 39 held atoms of the slab's 169 (Si₃₅C₁₆H₆₄N₄₂O₁₂), in a periodic cell of 10.73 by 10.87 Å at 87° (1.16 nm²) that is 32.5 Å high. Those atoms and that height are the full layer's.", "dft": "Plane-wave PAW DFT, with a cutoff of 540 eV (around which the plane waves fade out), the Γ point alone, Gaussian smearing of 0.01 eV and a dipole correction. Each gas is one molecule in a box, at the same cutoff. Structures were converged on r²SCAN+rVV10's own forces, to 0.05 eV/Å, or at worst 0.1, unless a doubt says otherwise, by our optimiser, in which a learned potential only chooses the next point. Each energy is then a single point with a search for lower electronic states, magnetic ones included. The values in HSE06-D3(BJ), optB88-vdW, rev-vdW-DF2 and ωB97M-V are such single points on r²SCAN+rVV10's structures, and not those methods' own minima or saddles.", "search": "The structures were proposed by the potential PET-MAD (PET-MAD-S 1.6, learned from r²SCAN without spin), with D3(BJ) added. For binding, the whole precursor was dropped on the layer from up to 28 starts, and the lowest were briefly annealed with the layer. A reaction's own start counts as bound too, unless the potential's way in to it has a hump that would hinder it. A lower start behind such a hump is noted, or listed as a reaction if it binds by over 1.8 eV. Each search's energies count from the lowest, in DFT, of a few forms of the layer alone, among them any lower one that it had itself made. These reactions were searched, unless a note says otherwise: the sort that is fastest on the clean face and up to two others, at the roomiest places that the layer leaves, and the likeliest of a few sorts of attack on the inhibitor. For each, the precursor was lowered into the layer from up to 28 starts, held with its bonds half made, and annealed. The lowest structures were climbed to saddles, or scanned along those bonds. Where the top was low, the precursor was also drawn back out by stages, to look for a higher point on its way in. DFT then converged the best path's top and its products, but didn't follow the path between them. A saddle has a negative curvature in DFT along the reacting bonds, and may have soft unstable motions besides. Where none was reached, the top is a structure that springs held, without the springs' energy, which can lie above or below the true saddle. Where the way in has a top too, the values are for the one whose free energy at 500 K is estimated to be higher, and each rate takes whichever is higher by its own method and temperature. A second learned potential also annealed some of the best structures, and its structure is used where DFT found that clearly lower. A lower pose or path, or another reaction altogether, may exist.", "states": "All of these are r²SCAN+rVV10's, unless a key names another method. An atom's number is its place in the cell, and a bonded neighbour is any atom within about 1.3 times the sum of the covalent radii, which at a saddle can be a mere contact. Energies count from the surface before the step, with any arriving gas far away. A slab's gap and edges are those of the whole thin slab at its k-points, surface states and underside included, so they aren't the material's own. The dipole is the whole cell's, and is positive where its positive end is on top. The room above a site is the mean distance to the inhibitors' nearest heavy atom from points 1.5, 3 and 4.5 Å above it, each counted up to 6 Å. Positions are those of the precursor and the atoms that hold it, with the vacuum along +z.", "rates": "Rates are by transition-state theory, from each named method's energies on r²SCAN+rVV10's structures, with a value for each temperature. The spread is the range of the methods' logarithms. rev-vdW-DF2 and optB88-vdW are close kin, so their agreement shows little. Gases are ideal, with their translation, rigid rotation, symmetry number and spin. Estimated vibrations come from a rule of ours, which turns a gas's rigid motions into soft vibrations and is fitted to calculated ones, so their prefactors are only typical ones. On 919 calculated states, most of them outside that fit, it misses the free energy's thermal part by 12% on average (about 13-fold in a rate at 280 °C), and by far more with bulky ligands, so it's shifted to match a like calculated state where there is one. For a bulky precursor that is bonded or reacting on an insulator's layer, that shift instead comes from fits of ours to how tightly its structure is held, made on about 4,000 calculated states. With each face left out in turn, they miss those states' thermal part by 5% on average (about threefold in a rate at 250 °C). They're less sure in the most crowded states, and at a top that is no saddle. Every site is taken to cover 0.2 nm², to match the calculated one, to ignore its neighbours and to trap each molecule that strikes it while it's empty. Desorption follows from that by detailed balance. “At once” marks a constant over kT/h, about 10¹³ s⁻¹, where this theory fails and no spread is given. A reaction's rate is how fast an unreacted site is converted for good, if that were its only reaction. A product can fall back until its by-product leaves, or until a further step uses it up, which is assumed to take a second. Only the time that a site spends unreacted is counted, so a rate can exceed that step's. The rate includes the wait for a molecule, so it can't exceed the collisions, and methods that all reach that limit may still differ on the barrier. Tunnelling, other conformers and a weakly bound molecule's free gliding are left out, so the spread isn't the whole error. These are single steps on an ideal face, and not rates of growth."}, "known_errors": ["This method's transition states missed our check against measurements: r²SCAN+rVV10 put 18 of 19, mostly of small molecules on silicon and metals, lower against the gas than experiments do, and was off by 0.38 eV on average (76% of their mean size, or 3.7 decades in a rate at 250 °C), and rev-vdW-DF2 by 0.30 eV (59%). A second check judged r²SCAN+rVV10's mean errors by pass marks that we fixed beforehand. Its measurements are mostly of small molecules, and its desorptions mostly of weakly bound ones, near 200 K. The 55 free-energy barriers to desorption from metals were 22% off, mostly too high, which passes, but is no better than guessing one value for all (rev-vdW-DF2 was 30% off, mostly too low, and misses). Without Au and Ag r²SCAN+rVV10's error is 32%, which would miss. The 31 on bare oxides and graphite were 18% off, which passes (rev-vdW-DF2 was 29% off, and misses). The 20 prefactors of desorption were 1.5 decades off, mostly too high, which only just passes, but is no better than guessing one value for all. The 16 free-energy barriers to a first reaction on metals were 26% off, mostly too low, which misses (rev-vdW-DF2 was 26% off, mostly too low, and misses). The 14 free-energy barriers to a layer's decomposition on metals were 51% off, mostly too high, which misses, and is no better than guessing one value for all (rev-vdW-DF2 was 50% off, and misses). The worst was four times too high, in a perfect layer that left its fragments no free site, and 3 more layers gave no value. The 10 chances that a precursor reacts at a collision were 4.2 decades off, too high in 8, which misses, and is no better than guessing one value for all (rev-vdW-DF2 was 4.0 decades off, too high in 8, and misses). About half of those references are our estimates from the dose that saturates a face, whereas the calculation is for its best site. The 12 chances that H₂ or CH₄ reacts at a collision with a metal were 1.6 decades off, too high in 12, which passes (rev-vdW-DF2 was 1.0 decades off, too high in 10, and passes). The 43 full layers' densities were 27% off, which misses. On metals the outcome was right for 42 of 43 molecules that react on heating, and 18 of 27 that leave whole, which misses. Another 5 of its slowest cases hadn't ended. No rate was checked for a precursor of Mo, Ru or Hf, on a native oxide, or for any precursor on a layer.", "The layer is one packing in a small periodic cell, on an ideal slab, and a missing molecule repeats in every cell. A real layer has a range of gaps, and boundaries and dirt, and can spread aside to make room. A co-reactant can also change it, as by hydrolysing a silane's remaining ligands. So these numbers don't say whether a real film grows. No barrier in a layer has been checked against a measurement.", "Forty cases on layers were searched again, from another seed and with twice the effort. In r²SCAN+rVV10, 76 bound states moved by 0.06 eV on average (5% of the binding), and three were lower by 0.2 to 0.9 eV. 126 reactions' tops moved by 0.15 eV (13% of their mean distance from the gas's level): 12 were lower by 0.2 to 1.3 eV, and 14 higher by 0.2 to 1.0. So the fastest rate at 250 °C moved over a hundredfold on 17 of 75 faces. Both searches share their potentials and their rules for sites, and can miss the same path.", "Outside the rates, energies are electronic ones, extrapolated to no smearing, with no zero-point, thermal or entropy terms and no spin–orbit coupling. They hold for this slab and coverage, and the slab's size wasn't varied for this case.", "These are calculated steps on ideal slabs, and no forecast of whether or where a film grows, even where the methods agree. A rule that we built on such steps called 22 of 50 published cases of selective deposition rightly (44%), where always saying “no selectivity” gets 25.", "The Si₃N₄ slab isn't in its lowest form. The values here count from the slab as it was prepared, unless they say otherwise."], "doubts": ["This is one patch of 1.2 nm² of one glass, whose sites differ from each other and from other patches'. Its top has tetrahedra that share an edge, which may be unusually reactive."], "on_the_full_layer": {"the_layer_alone": {"room_above_the_roomiest_site_Å": 2.4, "gap_eV": {"r²SCAN+rVV10": 4.13, "HSE06-D3(BJ)": 5.06}, "band_edges_from_the_vacuum_eV": {"r²SCAN+rVV10": {"highest_filled": -5.87, "lowest_empty": -1.74}, "HSE06-D3(BJ)": {"highest_filled": -6.52, "lowest_empty": -1.46}}, "dipole_e_Å": -0.4}, "binding": {"value": {"quantity": "adsorption energy of the whole precursor, which is negative where it binds", "eV": {"r²SCAN+rVV10": -0.96, "HSE06-D3(BJ)": -0.92, "optB88-vdW": -1.24, "rev-vdW-DF2": -0.86, "ωB97M-V": -1.13}, "agreement": "The slab's 5 methods with dispersion agree on the sign, and span 0.38 eV, or 40% of r²SCAN+rVV10's value."}, "held_by": "no bond or hydrogen bond, going by distances", "shortest_distances_Å": {"its Ru to an inhibitor's H": 2.86}, "height_of_its_Ru_above_the_undisturbed_layer's_highest_heavy_atom_Å": -0.1, "bader_charge_of_the_bound_molecule_e": 0.05}, "reactions": [{"sort": "exchange of its EtCp with the face's N–H", "equation": "N–H* + Ru(EtCp)₂ → N–Ru(EtCp)* + EtCpH"}, {"sort": "an attack at the inhibitor's own O–H", "equation": "[C₄H₁₀O₃Si]H* + Ru(EtCp)₂ → [C₄H₁₀O₃Si]Ru(EtCp)* + EtCpH", "outcome": "DFT converged a saddle, which in the learned potential leads from the whole precursor to the products. On the way in between the inhibitors, the potential found no hump that lay above both its own top of the reaction and a level 1.1 eV under the gas.", "values": [{"quantity": "energy of the saddle, from the layer and the gas apart", "eV": {"r²SCAN+rVV10": 2.16, "HSE06-D3(BJ)": 2.52, "optB88-vdW": 1.81, "rev-vdW-DF2": 2.28, "ωB97M-V": 2.31}, "agreement": "The slab's 5 methods with dispersion agree on the sign, and span 0.71 eV, or 33% of r²SCAN+rVV10's value."}, {"quantity": "barrier, from the bound precursor to the saddle", "eV": {"r²SCAN+rVV10": 3.12, "HSE06-D3(BJ)": 3.44, "optB88-vdW": 3.05, "rev-vdW-DF2": 3.14, "ωB97M-V": 3.44}, "agreement": "The slab's 5 methods with dispersion span 0.39 eV, or 13% of r²SCAN+rVV10's value."}, {"quantity": "reaction energy with all the products on the surface, from the layer and the gas apart", "eV": {"r²SCAN+rVV10": 1.48, "HSE06-D3(BJ)": 1.88, "optB88-vdW": 1.09, "rev-vdW-DF2": 1.6, "ωB97M-V": 1.53}, "agreement": "The slab's 5 methods with dispersion agree on the sign, and span 0.79 eV, or 53% of r²SCAN+rVV10's value."}, {"quantity": "reaction energy with its last product in the gas, from the layer and the gas apart", "eV": {"r²SCAN+rVV10": 2.31, "HSE06-D3(BJ)": 2.39, "optB88-vdW": 1.9, "rev-vdW-DF2": 2.27, "ωB97M-V": 2.28}, "agreement": "The slab's 5 methods with dispersion agree on the sign, and span 0.49 eV, or 21% of r²SCAN+rVV10's value."}], "states": [{"state": "the reaction's top", "energy_eV": 2.16, "lengths_Å": {"H150–C171": 1.34, "Ru170–O149": 2.37, "O149–H150": 1.3, "Ru170–C171": 2.83, "Ru170–C172": 2.28, "Ru170–C175": 2.16, "Ru170–C176": 2.51, "Ru170–C177": 2.94}, "height_of_its_Ru_above_the_undisturbed_layer's_highest_heavy_atom_Å": -1.0, "bonded_neighbours_Å": {"O149": "Si132 1.62, Ru170 2.37", "H150": "C171 1.34", "Ru170": "8 C at 2.10 to 2.51, O149 2.37", "C171": "H178 1.09, H150 1.34, C177 1.44, C172 1.48"}, "bader_charges_e": {"O149": -1.48, "H150": 0.42, "Ru170": 0.78, "C171": -0.19}, "gap_eV": {"r²SCAN+rVV10": 2.29, "HSE06-D3(BJ)": 3.34}, "dipole_e_Å": -0.11}, {"state": "the products on the surface", "energy_eV": 1.48, "lengths_Å": {"H150–C171": 1.09, "Ru170–O149": 2.26, "O149–H150": 2.32, "Ru170–C171": 2.74, "Ru170–C172": 2.18, "Ru170–C175": 2.12, "Ru170–C176": 2.28, "Ru170–C177": 2.46}, "height_of_its_Ru_above_the_undisturbed_layer's_highest_heavy_atom_Å": -1.0, "bonded_neighbours_Å": {"O149": "Si132 1.59, Ru170 2.26", "H150": "C171 1.09", "Ru170": "9 C at 2.12 to 2.46, O149 2.26", "C171": "H150 1.09, H178 1.10, C177 1.51, C172 1.51"}, "bader_charges_e": {"O149": -1.51, "H150": 0.06, "Ru170": 0.88, "C171": 0.05}, "gap_eV": {"r²SCAN+rVV10": 2.07, "HSE06-D3(BJ)": 3.17}, "dipole_e_Å": 0.16}, {"state": "the surface without what leaves", "energy_eV": 2.31, "lengths_Å": {"Ru170–O149": 1.96}, "height_of_its_Ru_above_the_undisturbed_layer's_highest_heavy_atom_Å": -1.6, "bonded_neighbours_Å": {"O149": "Si132 1.61, Ru170 1.96", "Ru170": "O149 1.96, C187 2.08, C193 2.09, C188 2.13, C192 2.14, C191 2.15"}, "bader_charges_e": {"O149": -1.45, "Ru170": 0.74}, "gap_eV": {"r²SCAN+rVV10": 2.4, "HSE06-D3(BJ)": 3.67}, "dipole_e_Å": -0.14}], "positions_Å": {"the reaction's top": "Si132 7.35 8.33 15.62; O149 8.18 7.56 16.78; H150 7.89 6.47 17.42; Ru170 8.14 8.40 18.99; C171 7.52 5.69 18.45; C172 8.16 6.22 19.67; C173 9.38 5.67 20.35; C174 9.02 4.78 21.54; C175 7.21 7.01 20.36; C176 6.05 7.12 19.54; C177 6.19 6.26 18.45; H178 7.74 4.69 18.09; H179 10.00 5.13 19.63; H180 9.99 6.50 20.71; H181 8.49 5.36 22.30; H182 9.91 4.35 22.00; H183 8.36 3.96 21.23; H184 7.29 7.34 21.39; H185 5.18 7.71 19.76; H186 5.48 6.16 17.65; C187 8.26 10.56 18.77; C188 7.92 10.17 20.12; C189 6.75 10.63 20.92; C190 7.14 11.80 21.83; C191 9.02 9.38 20.63; C192 9.99 9.24 19.58; C193 9.51 9.97 18.45; H194 7.65 11.17 18.12; H195 5.95 10.92 20.25; H196 6.37 9.80 21.53; H197 7.93 11.50 22.52; H198 6.28 12.15 22.41; H199 7.52 12.64 21.24; H200 9.09 8.96 21.62; H201 10.92 8.69 19.64; H202 10.01 10.00 17.50"}}], "rates": {"celsius": [150, 250, 350], "gas_pressure_Pa": 10, "log10_collisions_with_a_site_per_second": [4.2, 4.1, 4.1], "the_whole_molecule": {"vibrations": "estimated", "entropy_of_adsorption_J_per_mol_K_at_250_C_and_1_bar": -198, "desorption": {"log10_prefactor_per_second_at_250_C": 18.2, "arrhenius_activation_energy_eV_at_250_C": {"r²SCAN+rVV10": 0.84, "rev-vdW-DF2": 0.75, "optB88-vdW": 1.13, "HSE06-D3(BJ)": 0.81, "ωB97M-V": 1.02}, "log10_rate_constant_per_second": {"r²SCAN+rVV10": [8.2, 10.1, 11.4], "rev-vdW-DF2": [9.3, 11.0, 12.2], "optB88-vdW": [4.8, 7.4, 9.1], "HSE06-D3(BJ)": [8.6, 10.4, 11.7], "ωB97M-V": [6.1, 8.5, 10.0], "spread": [4.5, 3.6, 3.1]}}, "log10_share_of_sites_taken_if_it_did_not_react": {"r²SCAN+rVV10": [-4.0, -6.0, -7.3], "rev-vdW-DF2": [-5.1, -6.9, -8.1], "optB88-vdW": [-0.7, -3.2, -5.0], "HSE06-D3(BJ)": [-4.4, -6.3, -7.6], "ωB97M-V": [-1.9, -4.3, -5.9], "spread": [4.4, 3.7, 3.1]}}, "reactions": [{"equation": "N–H* + Ru(EtCp)₂ → N–Ru(EtCp)* + EtCpH"}, {"equation": "[C₄H₁₀O₃Si]H* + Ru(EtCp)₂ → [C₄H₁₀O₃Si]Ru(EtCp)* + EtCpH, where the inhibitor's group is in square brackets", "vibrations": "estimated", "over_its_transition_state_from_the_bound_molecule": {"log10_prefactor_per_second_at_250_C": 11.6, "arrhenius_activation_energy_eV_at_250_C": {"r²SCAN+rVV10": 3.0, "rev-vdW-DF2": 3.02, "optB88-vdW": 2.93, "HSE06-D3(BJ)": 3.32, "ωB97M-V": 3.32}, "log10_rate_constant_per_second": {"r²SCAN+rVV10": [-24.1, -17.3, -12.7], "rev-vdW-DF2": [-24.4, -17.5, -12.8], "optB88-vdW": [-23.3, -16.6, -12.1], "HSE06-D3(BJ)": [-27.9, -20.4, -15.3], "ωB97M-V": [-28.0, -20.4, -15.3], "spread": [4.7, 3.8, 3.2]}}, "log10_reverse_rate_constant_per_second": {"r²SCAN+rVV10": [6.3, 7.6, 8.5], "rev-vdW-DF2": [6.4, 7.6, 8.5], "optB88-vdW": [6.0, 7.3, 8.2], "HSE06-D3(BJ)": [6.9, 8.1, 8.9], "ωB97M-V": [5.2, 6.6, 7.7], "spread": [1.7, 1.5, 1.2]}, "desorption_of_its_by_product": {"log10_rate_constant_per_second": {"r²SCAN+rVV10": [11.5, "at once", "at once"], "rev-vdW-DF2": ["at once", "at once", "at once"], "optB88-vdW": [11.8, "at once", "at once"], "HSE06-D3(BJ)": ["at once", "at once", "at once"], "ωB97M-V": [12.5, "at once", "at once"]}}, "log10_chance_that_a_colliding_molecule_reacts_before_it_leaves": {"r²SCAN+rVV10": [-32.3, -27.4, -24.0], "rev-vdW-DF2": [-33.7, -28.5, -25.0], "optB88-vdW": [-28.1, -24.0, -21.2], "HSE06-D3(BJ)": [-36.5, -30.8, -26.9], "ωB97M-V": [-34.1, -28.9, -25.3], "spread": [8.4, 6.8, 5.7]}, "log10_rate_per_site_per_second_if_it_were_the_only_reaction": {"r²SCAN+rVV10": [-28.1, -23.3, -20.0], "rev-vdW-DF2": [-29.5, -24.4, -20.9], "optB88-vdW": [-24.0, -19.9, -17.1], "HSE06-D3(BJ)": [-32.3, -26.7, -22.8], "ωB97M-V": [-29.9, -24.7, -21.2], "spread": [8.3, 6.8, 5.7]}}]}}, "on_the_layer_with_one_molecule_missing": {"the_layer_alone": {"room_above_the_roomiest_site_Å": 3.6, "gap_eV": {"r²SCAN+rVV10": 4.17, "HSE06-D3(BJ)": 5.08}, "band_edges_from_the_vacuum_eV": {"r²SCAN+rVV10": {"highest_filled": -5.74, "lowest_empty": -1.58}, "HSE06-D3(BJ)": {"highest_filled": -6.39, "lowest_empty": -1.31}}, "dipole_e_Å": -0.31}, "binding": {"value": {"quantity": "adsorption energy of the whole precursor, which is negative where it binds", "eV": {"r²SCAN+rVV10": -1.25, "HSE06-D3(BJ)": -1.29, "optB88-vdW": -1.63, "rev-vdW-DF2": -1.2, "ωB97M-V": -1.42}, "agreement": "The slab's 5 methods with dispersion agree on the sign, and span 0.43 eV, or 34% of r²SCAN+rVV10's value."}, "held_by": "no bond or hydrogen bond, going by distances", "shortest_distances_Å": {"its C to an inhibitor's H": 2.1}, "height_of_its_Ru_above_the_undisturbed_layer's_highest_heavy_atom_Å": -2.0, "bader_charge_of_the_bound_molecule_e": 0.02, "notes_on_the_results": {"doubts": ["The search met a form of the layer that lies 0.21 eV below the one that it was given, and its energies count from that."]}}, "reactions": [{"sort": "exchange of its EtCp with the face's N–H", "equation": "N–H* + Ru(EtCp)₂ → N–Ru(EtCp)* + EtCpH"}, {"sort": "an attack at the inhibitor's own O–H", "equation": "[C₄H₁₀O₃Si]H* + Ru(EtCp)₂ → [C₄H₁₀O₃Si]Ru(EtCp)* + EtCpH", "outcome": "DFT converged a saddle, which in the learned potential leads from the whole precursor to the products. On the way in between the inhibitors, the potential found no hump that lay above both its own top of the reaction and a level 1.1 eV under the gas.", "values": [{"quantity": "energy of the saddle, from the layer and the gas apart", "eV": {"r²SCAN+rVV10": 1.03, "HSE06-D3(BJ)": 1.29, "optB88-vdW": 0.58, "rev-vdW-DF2": 1.05, "ωB97M-V": 1.22}, "agreement": "The slab's 5 methods with dispersion agree on the sign, and span 0.71 eV, or 69% of r²SCAN+rVV10's value."}, {"quantity": "barrier, from the bound precursor to the saddle", "eV": {"r²SCAN+rVV10": 2.28, "HSE06-D3(BJ)": 2.58, "optB88-vdW": 2.2, "rev-vdW-DF2": 2.24, "ωB97M-V": 2.64}, "agreement": "The slab's 5 methods with dispersion span 0.44 eV, or 19% of r²SCAN+rVV10's value."}, {"quantity": "reaction energy with all the products on the surface, from the layer and the gas apart", "eV": {"r²SCAN+rVV10": 0.02, "HSE06-D3(BJ)": 0.38, "optB88-vdW": -0.43, "rev-vdW-DF2": 0.06, "ωB97M-V": 0.16}, "agreement": "The slab's 5 methods with dispersion disagree on the sign, and span 0.81 eV."}, {"quantity": "reaction energy with its last product in the gas, from the layer and the gas apart", "eV": {"r²SCAN+rVV10": 1.93, "HSE06-D3(BJ)": 2.07, "optB88-vdW": 1.56, "rev-vdW-DF2": 1.89, "ωB97M-V": 1.98}, "agreement": "The slab's 5 methods with dispersion agree on the sign, and span 0.51 eV, or 26% of r²SCAN+rVV10's value."}], "states": [{"state": "the reaction's top", "energy_eV": 1.03, "lengths_Å": {"H131–C155": 1.32, "Ru154–O130": 2.18, "O130–H131": 1.28, "Ru154–C155": 3.07, "Ru154–C156": 2.75, "Ru154–C159": 2.27, "Ru154–C160": 2.32, "Ru154–C161": 2.84}, "height_of_its_Ru_above_the_undisturbed_layer's_highest_heavy_atom_Å": -1.1, "bonded_neighbours_Å": {"O130": "Si116 1.64, Ru154 2.18", "H131": "C155 1.32", "Ru154": "C171 2.12, C175 2.12, C177 2.13, C176 2.14, C172 2.15, C159 2.27, C160 2.32, O130 2.18", "C155": "H162 1.09, H131 1.32, C161 1.44, C156 1.45"}, "bader_charges_e": {"O130": -1.44, "H131": 0.41, "Ru154": 0.79, "C155": -0.19}, "gap_eV": {"r²SCAN+rVV10": 2.51, "HSE06-D3(BJ)": 3.56}, "dipole_e_Å": 0.11}, {"state": "the products on the surface", "energy_eV": 0.02, "lengths_Å": {"H131–C155": 1.09, "Ru154–O130": 2.12, "O130–H131": 2.29, "Ru154–C155": 2.75, "Ru154–C156": 2.28, "Ru154–C159": 2.16, "Ru154–C160": 2.13, "Ru154–C161": 2.22}, "height_of_its_Ru_above_the_undisturbed_layer's_highest_heavy_atom_Å": -1.3, "bonded_neighbours_Å": {"O130": "Si116 1.61, Ru154 2.12", "H131": "C155 1.09", "Ru154": "O130 2.12, 9 C at 2.13 to 2.28", "C155": "H131 1.09, H162 1.11, C161 1.51, C156 1.52"}, "bader_charges_e": {"O130": -1.47, "H131": 0.05, "Ru154": 0.91, "C155": 0.06}, "gap_eV": {"r²SCAN+rVV10": 2.93, "HSE06-D3(BJ)": 4.06}, "dipole_e_Å": 0.38}, {"state": "the surface without what leaves", "energy_eV": 1.93, "lengths_Å": {"Ru154–O130": 2.0}, "height_of_its_Ru_above_the_undisturbed_layer's_highest_heavy_atom_Å": -1.3, "bonded_neighbours_Å": {"O130": "Si116 1.62, Ru154 2.00", "Ru154": "H127 1.93, O130 2.00, C171 2.08, C172 2.10, C177 2.10, C175 2.11, C176 2.16"}, "bader_charges_e": {"O130": -1.47, "Ru154": 0.77}, "gap_eV": {"r²SCAN+rVV10": 2.31, "HSE06-D3(BJ)": 3.65}, "dipole_e_Å": 0.17}], "positions_Å": {"the reaction's top": "Si116 0.67 1.17 16.23; O130 2.05 1.62 16.99; H131 3.09 1.16 16.42; Ru154 2.55 0.69 18.89; C155 4.24 0.51 16.33; C156 4.89 1.10 17.49; C157 5.61 2.40 17.50; C158 5.48 3.18 18.80; C159 4.75 0.21 18.57; C160 4.01 -0.94 18.12; C161 3.73 -0.77 16.76; H162 4.53 0.74 15.31; H163 6.67 2.20 17.29; H164 5.26 3.02 16.67; H165 4.43 3.36 19.03; H166 5.99 4.14 18.73; H167 5.91 2.63 19.65; H168 5.26 0.30 19.52; H169 3.83 -1.85 18.69; H170 3.15 -1.44 16.15; C171 1.87 -0.48 20.51; C172 2.75 0.52 21.02; C173 3.98 0.32 21.86; C174 4.51 -1.11 21.86; C175 2.18 1.80 20.66; C176 0.94 1.56 19.99; C177 0.75 0.15 19.88; H178 2.03 -1.55 20.58; H179 4.75 1.02 21.53; H180 3.73 0.61 22.89; H181 4.76 -1.44 20.85; H182 3.78 -1.80 22.27; H183 5.41 -1.18 22.47; H184 2.60 2.76 20.90; H185 0.28 2.33 19.61; H186 -0.08 -0.35 19.41"}, "notes_on_the_results": {"doubts": ["The search met a form of the layer that lies 0.21 eV below the one that it was given, and its energies count from that."]}}], "rates": {"celsius": [150, 250, 350], "gas_pressure_Pa": 10, "log10_collisions_with_a_site_per_second": [4.2, 4.1, 4.1], "the_whole_molecule": {"vibrations": "estimated", "entropy_of_adsorption_J_per_mol_K_at_250_C_and_1_bar": -198, "desorption": {"log10_prefactor_per_second_at_250_C": 18.2, "arrhenius_activation_energy_eV_at_250_C": {"r²SCAN+rVV10": 1.14, "rev-vdW-DF2": 1.08, "optB88-vdW": 1.52, "HSE06-D3(BJ)": 1.17, "ωB97M-V": 1.3}, "log10_rate_constant_per_second": {"r²SCAN+rVV10": [4.6, 7.3, 9.0], "rev-vdW-DF2": [5.3, 7.8, 9.5], "optB88-vdW": [0.2, 3.6, 6.0], "HSE06-D3(BJ)": [4.2, 6.9, 8.7], "ωB97M-V": [2.7, 5.7, 7.7], "spread": [5.1, 4.2, 3.5]}}, "log10_share_of_sites_taken_if_it_did_not_react": {"r²SCAN+rVV10": [-0.6, -3.1, -4.9], "rev-vdW-DF2": [-1.2, -3.7, -5.4], "optB88-vdW": [0.0, -0.1, -1.9], "HSE06-D3(BJ)": [-0.3, -2.8, -4.6], "ωB97M-V": [0.0, -1.6, -3.6], "spread": [1.2, 3.6, 3.5]}}, "reactions": [{"equation": "N–H* + Ru(EtCp)₂ → N–Ru(EtCp)* + EtCpH"}, {"equation": "[C₄H₁₀O₃Si]H* + Ru(EtCp)₂ → [C₄H₁₀O₃Si]Ru(EtCp)* + EtCpH, where the inhibitor's group is in square brackets", "note": "By r²SCAN+rVV10 at 150 °C its product mostly falls back, so its rate rests on the assumed further step, and would be higher if that is quicker.", "vibrations": "estimated", "over_its_transition_state_from_the_bound_molecule": {"log10_prefactor_per_second_at_250_C": 12.5, "arrhenius_activation_energy_eV_at_250_C": {"r²SCAN+rVV10": 2.16, "rev-vdW-DF2": 2.12, "optB88-vdW": 2.08, "HSE06-D3(BJ)": 2.46, "ωB97M-V": 2.51}, "log10_rate_constant_per_second": {"r²SCAN+rVV10": [-13.2, -8.3, -5.0], "rev-vdW-DF2": [-12.7, -7.9, -4.6], "optB88-vdW": [-12.3, -7.5, -4.3], "HSE06-D3(BJ)": [-16.8, -11.2, -7.4], "ωB97M-V": [-17.4, -11.7, -7.8], "spread": [5.1, 4.2, 3.5]}}, "log10_reverse_rate_constant_per_second": {"r²SCAN+rVV10": [2.8, 4.8, 6.2], "rev-vdW-DF2": [3.1, 5.0, 6.4], "optB88-vdW": [2.9, 4.9, 6.2], "HSE06-D3(BJ)": [3.9, 5.7, 6.9], "ωB97M-V": [2.2, 4.3, 5.8], "spread": [1.7, 1.4, 1.1]}, "desorption_of_its_by_product": {"log10_prefactor_per_second_at_250_C": 19.6, "arrhenius_activation_energy_eV_at_250_C": {"r²SCAN+rVV10": 1.78, "rev-vdW-DF2": 1.7, "optB88-vdW": 1.85, "HSE06-D3(BJ)": 1.56, "ωB97M-V": 1.69}, "log10_rate_constant_per_second": {"r²SCAN+rVV10": [-1.6, 2.5, 5.2], "rev-vdW-DF2": [-0.6, 3.3, 5.9], "optB88-vdW": [-2.4, 1.8, 4.6], "HSE06-D3(BJ)": [1.0, 4.6, 7.0], "ωB97M-V": [-0.5, 3.4, 6.0], "spread": [3.4, 2.8, 2.4]}}, "log10_rate_of_first_reaching_its_product_per_site_per_second": {"r²SCAN+rVV10": [-13.8, -11.4, -9.9], "rev-vdW-DF2": [-13.9, -11.6, -10.0], "optB88-vdW": [-12.3, -7.7, -6.2], "HSE06-D3(BJ)": [-17.1, -14.0, -12.0], "ωB97M-V": [-17.4, -13.3, -11.4], "spread": [5.1, 6.3, 5.8]}, "log10_rate_per_site_per_second_if_it_were_the_only_reaction": {"r²SCAN+rVV10": [-16.6, -13.8, -10.9], "rev-vdW-DF2": [-16.9, -13.4, -10.6], "optB88-vdW": [-15.1, -10.7, -7.8], "HSE06-D3(BJ)": [-19.9, -15.1, -12.3], "ωB97M-V": [-19.5, -14.3, -11.6], "spread": [4.8, 4.4, 4.5]}}]}}, "run_times": ["annealing of the layer with the learned potential PET-MAD and D3(BJ), 2 runs (153 to 169 atoms): 1,053 to 1,084 s each on 16 vCPUs (AMD EPYC, Intel Xeon).", "search for the precursor's poses on the layer with the learned potential PET-MAD and D3(BJ), 2 runs (186 to 202 atoms): 1,053 to 1,198 s each on 16 vCPUs (AMD EPYC).", "search for the precursor's reaction in the layer with the learned potential PET-MAD and D3(BJ), 4 runs (186 to 202 atoms): 2,171 to 4,342 s each on 16 vCPUs (AMD EPYC, Intel Xeon).", "r²SCAN+rVV10 relaxation of a molecule in the DFT code, with the learned potential PET-MAD choosing the steps, 2 runs (33 atoms): 48 to 336 s each on 16 vCPUs (AMD EPYC).", "r²SCAN+rVV10 single point of a molecule in the DFT code, with a search for lower electronic states (33 atoms): 36 s on 16 vCPUs (AMD EPYC).", "r²SCAN+rVV10 relaxation, with the learned potential PET-MAD choosing the steps, 22 runs (153 to 202 atoms): 20 to 246 s each on 16 vCPUs (AMD EPYC, Intel Xeon).", "anneals by molecular dynamics, and relaxations with a learned potential, and not DFT, 5 runs (186 to 202 atoms): 119 to 245 s each on one shared H100.", "r²SCAN+rVV10 single point, with a search for lower electronic states, 14 runs (153 to 202 atoms): 51 to 351 s each on 16 vCPUs (AMD EPYC, Intel Xeon).", "r²SCAN+rVV10 held relaxation, with the learned potential PET-MAD choosing the steps (202 atoms): 180 s on 16 vCPUs (Intel Xeon).", "r²SCAN+rVV10 search for a saddle in the DFT code, with the learned potential PET-MAD choosing the steps, 6 runs (186 to 202 atoms): 117 to 364 s each on 16 vCPUs (AMD EPYC, Intel Xeon).", "r²SCAN+rVV10 relaxation of a molecule in the DFT code, with the learned potential PET-MAD choosing the steps (17 atoms): 26 s on 8 vCPUs (AMD EPYC).", "r²SCAN+rVV10 single point of a molecule in the DFT code, with a search for lower electronic states (17 atoms): 52 s on 8 vCPUs (AMD EPYC).", "rev-vdW-DF2 single point, with a search for lower electronic states, 2 runs (153 to 169 atoms): 52 to 55 s each on 16 vCPUs (AMD EPYC, Intel Xeon).", "optB88-vdW single point, with a search for lower electronic states, 2 runs (153 to 169 atoms): 104 to 184 s each on 16 vCPUs (Intel Xeon).", "HSE06-D3(BJ) single point, with a search for lower electronic states, 2 runs (153 to 169 atoms): 228 to 437 s each on 16 vCPUs (Intel Xeon).", "ωB97M-V single point, with a search for lower electronic states, 2 runs (153 to 169 atoms): 579 to 656 s each on 16 vCPUs (AMD EPYC).", "rev-vdW-DF2 single point of a molecule in the DFT code, with a search for lower electronic states (33 atoms): 32 s on 16 vCPUs (AMD EPYC).", "optB88-vdW single point of a molecule in the DFT code, with a search for lower electronic states (33 atoms): 22 s on 16 vCPUs (AMD EPYC).", "HSE06-D3(BJ) single point of a molecule in the DFT code, with a search for lower electronic states (33 atoms): 10 s on one H200.", "ωB97M-V single point of a molecule in the DFT code, with a search for lower electronic states (33 atoms): 20 s on one H200.", "rev-vdW-DF2 single point of a molecule in the DFT code, with a search for lower electronic states (17 atoms): 24 s on 8 vCPUs (AMD EPYC).", "optB88-vdW single point of a molecule in the DFT code, with a search for lower electronic states (17 atoms): 18 s on 8 vCPUs (AMD EPYC).", "HSE06-D3(BJ) single point of a molecule in the DFT code, with a search for lower electronic states (17 atoms): 34 s on 8 vCPUs (AMD EPYC).", "ωB97M-V single point of a molecule in the DFT code, with a search for lower electronic states (17 atoms): 67 s on 8 vCPUs (AMD EPYC).", "rev-vdW-DF2 single points on 5 structures in the DFT code, with a search for lower electronic states (202 atoms): 294 s on 16 vCPUs (AMD EPYC).", "optB88-vdW single points on 5 structures in the DFT code, with a search for lower electronic states (202 atoms): 273 s on 16 vCPUs (AMD EPYC).", "HSE06-D3(BJ) single points on 5 structures in the DFT code, with a search for lower electronic states (202 atoms): 1,524 s on 16 vCPUs (Intel Xeon).", "ωB97M-V single points on 5 structures in the DFT code, with a search for lower electronic states (202 atoms): 6,496 s on 16 vCPUs (AMD EPYC).", "rev-vdW-DF2 single points on 7 structures in the DFT code, with a search for lower electronic states (186 atoms): 888 s on 16 vCPUs (Intel Xeon).", "optB88-vdW single points on 7 structures in the DFT code, with a search for lower electronic states (186 atoms): 369 s on 16 vCPUs (Intel Xeon).", "HSE06-D3(BJ) single points on 7 structures in the DFT code, with a search for lower electronic states (186 atoms): 4,960 s on 16 vCPUs (Intel Xeon).", "ωB97M-V single points on 7 structures in the DFT code, with a search for lower electronic states (186 atoms): 10,992 s on 16 vCPUs (AMD EPYC)."]}